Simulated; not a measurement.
{"formula": "Zr2VNi", "space_group": "P4/mmm", "property": "electric field gradients and quadrupole couplings", "method": {"name": "r²SCAN", "program": "our DFT code", "known_error": "In our tests on 74 crystals, none a known magnet or with a U, 83 quadrupole couplings lay typically 10% from the measured ones, but small ones can be far off, and in four salts with nearly degenerate d orbitals Fe's Mössbauer splittings were mostly 1.6 to 3 times too large."}, "notes": ["The gradients are for atoms at rest. Vzz is the tensor's principal value of largest size. A coupling is the size of eQVzz/h, for the isotope's tabulated quadrupole moment Q (Stone, IAEA, INDC(NDS)-0833, 2021).", "The gradient at Ni is less sure than the known error says. In our repeats of gradients over 0.3 × 10²¹ V/m² that passed our other checks, our DFT code's and VASP's sizes differed by over a quarter at 17 of 48 sites of Ni and 12 of 44 of Ir, against 4% of all others.", "The gradients are those of the magnetic state, whose order, uneven filling of the orbitals or slight distortion can give a site a gradient or an asymmetry that the structure's symmetry forbids. Where it makes a site's atoms differ, the largest is given. An NQR line leaves out the hyperfine field of that order, which would split it.", "The remaining notes are on the crystal's structure and ground state.", "r²SCAN can give a metal moments that are too large, or that the real one lacks, and can choose the wrong order."], "caution": "Some of these results are doubtful; see the notes after them.", "structure": {"cell": {"a": 3.3, "c": 6.478}, "sites": [["Zr", "2g", 0, 0, 0.2619], ["V", "1c", 0.5, 0.5, 0], ["Ni", "1d", 0.5, 0.5, 0.5]], "relaxed_in": "r²SCAN", "starting_structure": "a calculated one from the Alexandria database"}, "values": {"sites": {"Zr": {"Vzz_1e21_V_per_m2": 2.4, "asymmetry": 0.0, "isotope": "91Zr", "quadrupole_coupling_size_MHz": 10.2, "highest_NQR_line_MHz": 3.07}, "V": {"Vzz_1e21_V_per_m2": 3.18, "asymmetry": 0.0, "Vzz_axis": "along c", "isotope": "51V", "quadrupole_coupling_size_MHz": 4.0, "highest_NQR_line_MHz": 0.857}, "Ni": {"Vzz_1e21_V_per_m2": -2.1, "asymmetry": 0.0, "isotope": "61Ni", "quadrupole_coupling_size_MHz": 8.22, "highest_NQR_line_MHz": 4.11}}}, "ground_state": {"method": "r²SCAN", "program": "our DFT code", "energy_above_hull_meV_per_atom": 65, "magnetic_order": "antiferromagnetic"}, "notes_on_the_results": {"notes": ["By Löwdin's projections, V's d orbitals hold 3.85 electrons, and dxy + dx²−y² − (dxz + dyz)/2 − dz² is 0.00, with z along the axis of Vzz. These counts move charge from anions to cations, so they compare only between sites with like neighbours, and to about 0.03 electron. A positive imbalance makes Vzz more positive, but uneven p orbitals, which aren't counted, often outweigh it.", "At Zr and Ni, a coarser mesh of k-points may change the gradient by up to a quarter, or by 0.04 × 10²¹ V/m² where it is small."]}, "run_times": {"this_property": ["Our DFT code, r²SCAN single point with electric field gradients, 2 runs (8 atoms, spin-polarised): 24 s (2,800 k-points) and 24 s (1,372 k-points) on 16 vCPUs.", "Our DFT code, r²SCAN single point (8 atoms, 1,568 k-points, spin-polarised): 42 s on 16 vCPUs (Intel Xeon).", "Together these used 24 vCPU-minutes."]}}